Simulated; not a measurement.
{"formula": "ScMg5", "space_group": "P4/mmm", "property": "orbital make-up of the electronic states", "method": {"name": "r²SCAN, with Löwdin's projections of the states", "program": "our DFT code", "known_error": "In our tests on 61 crystals, our DFT code and VASP agreed within 0.05 eV on a centre and 1 point on a share nine times in ten, but another choice of orbitals often changes a share by 10 to 60% of itself, and typically moves a centre by 0.1 eV, or by 0.3 for an early metal's d and 0.7 for a metal's p."}, "notes": ["Our DFT code projects the states on free atoms' orbitals, made orthogonal by Löwdin's method, and our own script averages over energy, so counts and shares are approximate.", "A shell's centre is the mean energy of the middle 80% of its filled states, over all its element's atoms, and its marks are the means around their 10% and 90% points. Its count includes its share of the bonds, so a formally empty shell has one too.", "Energies are from the Fermi level, and states are counted down to −17 eV. A shell may have gaps between its marks, so its centre is a mean and needn't be a level. Weight in a distant band can pull a mark far out, and the centre too.", "Densities of states are of both spins, and are converged to about 5%, except beside narrow peaks and in dips. Those at the Fermi level are averaged over about 0.1 eV, so beside a steep edge they take in its tail.", "The d shell of Sc is wide enough to take in part of the neighbours' states, so its weight in the filled states and at the Fermi level can be too high.", "The remaining notes are on the crystal's structure and ground state.", "r²SCAN can give a metal moments that are too large, or that the real one lacks, and can choose the wrong order."], "caution": "Some of these results are doubtful; see the notes after them.", "values": {"filled_shells": {"Sc 3d": {"electrons_per_atom": 2.2, "centre_eV": -0.88, "lower_mark_eV": -2.4, "upper_mark_eV": -0.2}}, "states_at_the_fermi_level_per_eV_per_atom": 0.47, "mean_states_per_eV_per_atom_in_ranges_from_the_fermi_level": {"−1.5 to 0 eV": 0.53, "−0.3 to 0 eV": 0.55, "0 to 0.3 eV": 0.42, "0 to 1.5 eV": 0.58}, "shares_at_the_fermi_level_percent": {"Sc 3d": 42, "the rest": 58}, "states_at_the_fermi_level_per_eV_per_atom_of_its_element": {"Sc 3d": 1.2}}, "structure": {"cell": {"a": 3.354, "c": 12.156}, "sites": [["Sc", "1a", 0, 0, 0], ["Mg", "1d", 0.5, 0.5, 0.5], ["Mg", "2g", 0, 0, 0.3349], ["Mg", "2h", 0.5, 0.5, 0.1724]], "relaxed_in": "r²SCAN", "starting_structure": "a calculated one from the Alexandria database"}, "ground_state": {"method": "r²SCAN", "program": "our DFT code", "energy_above_hull_meV_per_atom": 5, "magnetic_order": "ferromagnetic", "kind_of_order_is_decided_in_this_method": false}, "notes_on_the_results": {"notes": ["Within 1.5 eV of the Fermi level the density of states, per eV and atom and averaged over about 0.1 eV, is highest (0.81) at +1.15 eV. Within 1.5 eV of the Fermi level it is lowest (0.38) at +0.35 eV.", "The rest of the states lies in shells that aren't named, such as most elements' outer s, or in no orbital, as between the atoms. At the Fermi level it is so large that the named shells are a poor description. Most metals' empty p shells aren't projected on, so their neighbours' counts and shares take in part of that weight.", "The remaining notes are on the crystal's structure and ground state.", "The magnetic order is undecided, since the lowest states are too close to rank with confidence."]}, "run_times": {"this_property": ["Our DFT code, r²SCAN single point with density of states (6 atoms, 363 k-points, 2,400-point k-mesh for the density of states, spin-polarised): 19 s on 16 vCPUs (AMD EPYC)."]}}